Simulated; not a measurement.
{"formula": "ZrIrBi", "space_group": "F-43m", "property": "Seebeck coefficient against doping and temperature", "of": {"carriers": "electrons"}, "method": {"name": "Boltzmann equation at a constant relaxation time, on r²SCAN's bands with spin–orbit coupling", "program": "The DFT code and BoltzTraP2 26.3.1", "known_error": "In our tests on 18 doped crystals with gaps under 1 eV in r²SCAN, it missed 76 measured coefficients by 24 μV/K in the median, and nine in ten by under 100."}, "notes": ["BoltzTraP2 interpolated the bands from 80 k-points that symmetry leaves distinct, and misses further points near the edges by about 1 meV.", "In an intermetallic compound of a transition metal, HSE06 can make the gap far too wide.", "The undoped values hang on the gap, and the coefficient above all on the assumption that electrons and holes have the same relaxation time. At 300 K they hold only for a perfect crystal, since a real one's defects can outnumber so few carriers.", "Each mass is that of one parabolic band with as many electrons and the same conductivity or Seebeck coefficient. Those are of the electrons alone, and count the undoped crystal's own among them.", "While one sign of carrier conducts, the coefficient depends on how the relaxation time changes with energy, and not on its length. The second set of values has scattering in proportion to the density of states, which in doped crystals missed measurements by more, nearly always falling short, and sometimes had the wrong sign.", "Doping only moves the Fermi level in the static crystal's bands, which is crude at 10²¹ per cm³. Phonon drag and polarons are left out, and whether the crystal can be so doped or so heated isn't calculated.", "The remaining notes are on the crystal's structure and ground state.", "Without spin–orbit coupling, the gap in r²SCAN of a compound of Pb, Bi or Po can be far wider than the real one, as it is in PbTe and Bi₂Te₃.", "With spin–orbit coupling a gap in r²SCAN is usually too narrow, so it needn't be nearer the real one than the gap without."], "caution": "Some of these results are doubtful; see the notes after them.", "values": {"net_doping_per_cm3": [1e+18, 1e+19, 1e+20, 1e+21], "seebeck_coefficient_microvolt_per_K": {"300 K": [-197, -71, -28, null], "600 K": [-284, -137, -58, null], "900 K": [-168, -185, -90, null]}, "seebeck_coefficient_with_scattering_by_density_of_states_microvolt_per_K": {"300 K": [-134, -20, 6, null], "600 K": [-216, -59, 9, null], "900 K": [-199, -100, 3, null]}, "conductivity_over_relaxation_time_1e18_per_ohm_m_s": {"300 K": [0.25, 1.8, 8.5, null], "600 K": [0.21, 1.6, 8.2, null], "900 K": [0.44, 1.4, 7.7, null]}, "undoped_seebeck_coefficient_microvolt_per_K": {"300 K": -466, "600 K": -214, "900 K": -124}, "undoped_seebeck_coefficient_with_scattering_by_density_of_states_microvolt_per_K": {"300 K": -682, "600 K": -333, "900 K": -216}, "undoped_conductivity_over_relaxation_time_1e18_per_ohm_m_s": {"300 K": 0.00038, "600 K": 0.057, "900 K": 0.38}, "undoped_carriers_of_each_sign_per_cm3": {"300 K": 1200000000000000.0, "600 K": 2.3e+17, "900 K": 2e+18}, "fermi_level_above_the_conduction_band_bottom_eV": {"300 K": [0.02, 0.14, 0.41, null], "600 K": [-0.04, 0.11, 0.39, null], "900 K": [-0.06, 0.07, 0.37, null]}, "conductivity_mass_in_electron_masses": {"300 K": [0.11, 0.16, 0.33, null], "600 K": [0.15, 0.18, 0.34, null], "900 K": [0.19, 0.21, 0.36, null]}, "seebeck_mass_in_electron_masses": {"300 K": [0.094, 0.11, 0.2, null], "600 K": [0.11, 0.12, 0.21, null], "900 K": [0.13, 0.14, 0.23, null]}, "highest_power_factor_over_relaxation_time_1e10_W_per_m_K2_s": {"300 K": 1.1, "600 K": 3.0, "900 K": 7.3}, "doping_at_that_power_factor_per_cm3": {"300 K": 3e+18, "600 K": 1e+19, "900 K": 2e+20}, "seebeck_coefficient_at_that_power_factor_microvolt_per_K": {"300 K": -136, "600 K": -129, "900 K": -76}, "with_a_coefficient_of_at_least_100_microvolt_per_K": {"highest_power_factor_over_relaxation_time_1e10_W_per_m_K2_s": {"900 K": 6.0}, "doping_at_that_power_factor_per_cm3": {"900 K": 7e+19}, "seebeck_coefficient_at_that_power_factor_microvolt_per_K": {"900 K": -100}}, "gap_of_these_bands_eV": 0.42}, "structure": {"cell": {"a": 6.443}, "sites": [["Zr", "4a", 0, 0, 0], ["Ir", "4c", 0.25, 0.25, 0.25], ["Bi", "4b", 0.5, 0.5, 0.5]], "relaxed_in": "r²SCAN", "starting_structure": "a calculated one, made by putting other elements into a structure from the Materials Project or the Crystallography Open Database and relaxing it with the learned potential PET-OMat"}, "ground_state": {"method": "r²SCAN", "program": "dft", "energy_above_hull_meV_per_atom": 0, "magnetic_order": "none"}, "notes_on_the_results": {"notes": ["The undoped crystal's own electrons and holes change the coefficient by 10 μV/K or more up to 10¹⁸ per cm³ at 600 K and up to 10¹⁹ at 900 K, and the second set's often at heavier doping and lower temperature too. Those values hang on the gap, and on giving electrons and holes the same relaxation time. HSE06 gives these bands a gap of 0.77 eV.", "The bands have a gap of 0.42 eV, against a gap of 0.55 eV without spin–orbit coupling.", "Within 0.3 eV of their bottom, the conduction bands have minima at Γ (one valley).", "A null Seebeck coefficient at one doping is where the Fermi level would lie over 0.5 eV beyond the gap, which wasn't calculated.", "The highest power factor is sought among the dopings of 10¹⁷ to 10²¹ per cm³ that give the coefficient the carriers' own sign, and leave the Fermi level within 0.5 eV of the gap. At 900 K it is still rising at one of those limits. At 900 K its coefficient is under 100 μV/K in size, so the carriers' own conduction of heat would leave a poor thermoelectric."]}, "run_times": {"this_property": ["r²SCAN+SOC single point with band energies, 4 runs (3 atoms, 7×7×7 k-mesh): from 13 s (bands at 7 k-points) to 20 s (bands at 51 k-points) on 4 vCPUs (Intel Xeon), summing to 62 s.", "BoltzTraP2, band interpolation and Boltzmann transport (3 atoms, 10 bands, 80 irreducible k-points): 19 s on 4 vCPUs (AMD EPYC).", "BoltzTraP2, band interpolation and search for valleys (3 atoms, 10 bands, 80 irreducible k-points): 12 s on 4 vCPUs (AMD EPYC).", "Together these used 6.2 vCPU-minutes."]}}